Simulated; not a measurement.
{"formula": "MnCoPtAl", "space_group": "F-43m", "property": "relaxed structure and formation energy", "method": {"name": "r²SCAN", "program": "dft", "known_error": "On magnetic metals in our tests, it missed measured formation enthalpies by 0.08 eV per atom and volumes by 2% on average. Its competing phases and elements may have used any of our builds. Put on one zero, their energies agreed within 0.13 meV per atom in nine of ten, but about one magnetic run in fifty ended in another state."}, "notes": ["A learned potential took the relaxation's first steps, and DFT finished it. No distortion of lower symmetry was looked for, except any that an order of spins or orbitals brings, so the crystal may be unstable against one.", "The values with spin–orbit coupling rest on a further run, with no atom moved and the spins started along c. All the others leave it out.", "The hull is built from a list of measured and predicted phases of these elements, in the same method. Most of those were relaxed by a learned potential and then loosely by DFT, which in a few left the potential's cell as it was.", "In our tests the cohesive energies of 22 transition metals missed by 0.4 eV per atom on average, and a compound carries its elements' errors in proportion.", "The states at the Fermi level are averaged over about 0.1 eV.", "Our list of phases has no other structure of this formula, so none was compared.", "r²SCAN puts the magnetic metals Cr, Fe and Co too low in energy beside many of their compounds, so one that has been made can seem unstable, most of all where that element is among its competing phases. In our tests, the formation energies of CoSb, Co₂P, Zr₂Co, HfCo₂, FeGe, FeSi and Cr₃Si lay about 0.1 to 0.2 eV per atom above measured ones, but those of Pt's alloys with Cr or Fe (CrPt₃, FePt, FePt₃ and Fe₃Pt) lay about as far below.", "r²SCAN can give a metal moments that are too large, or that the real one lacks, and can choose the wrong order."], "structure": {"cell": {"a": 5.96}, "sites": [["Mn", "4a", 0, 0, 0], ["Co", "4c", 0.25, 0.25, 0.25], ["Pt", "4d", 0.75, 0.75, 0.75], ["Al", "4b", 0.5, 0.5, 0.5]], "relaxed_in": "r²SCAN", "before_relaxation": {"source": "a calculated one from the Open Quantum Materials Database", "space_group": "F-43m", "cell": {"a": 5.973}, "sites": [["Mn", "4a", 0, 0, 0], ["Co", "4c", 0.25, 0.25, 0.25], ["Pt", "4d", 0.75, 0.75, 0.75], ["Al", "4b", 0.5, 0.5, 0.5]]}}, "values": {"formation_energy_eV_per_atom": -0.711, "energy_above_hull_meV_per_atom": 0, "cohesive_energy_eV_per_atom": 5.02, "band_gap_eV": 0.0, "states_at_fermi_level_per_eV_per_atom": 0.21, "unenhanced_sommerfeld_coefficient_mJ_per_K2_per_mol_of_atoms": 0.5, "density_g_per_cm3": 10.54, "volume_Å3_per_atom": 13.23, "magnetic_order": "ferromagnetic", "kind_of_order_is_decided_in_this_method": true, "net_moment_μB_per_formula_unit": 5.02, "formation_energy_with_spin_orbit_eV_per_atom": -0.704, "band_gap_with_spin_orbit_eV": 0.0, "states_at_fermi_level_with_spin_orbit_per_eV_per_atom": 0.21, "dimensions_of_bonding": 3, "is_polar": false, "nearest_neighbours_Å": {"Co–Al": 2.58, "Mn–Co": 2.58, "Mn–Pt": 2.58}, "neighbours": {"Mn": "4 Co at 2.58 Å, 4 Pt at 2.58 Å and 6 Al at 2.98 Å", "Co": "4 Al at 2.58 Å, 4 Mn at 2.58 Å and 6 Pt at 2.98 Å", "Pt": "4 Mn at 2.58 Å, 4 Al at 2.58 Å and 6 Co at 2.98 Å", "Al": "4 Co at 2.58 Å, 4 Pt at 2.58 Å and 6 Mn at 2.98 Å"}, "lowest_mixture_of_other_formulas": [{"formula": "PtAl", "space_group": "P2_13", "share_of_atoms": 0.5, "formation_energy_eV_per_atom": -1.11, "structure_is_from": "the Materials Project"}, {"formula": "MnCo2", "space_group": "Cmmm", "share_of_atoms": 0.25, "formation_energy_eV_per_atom": -0.151, "structure_is_from": "our own calculations"}, {"formula": "Mn2Co", "space_group": "I4/mmm", "share_of_atoms": 0.25, "formation_energy_eV_per_atom": -0.227, "structure_is_from": "our own calculations"}], "energy_above_that_mixture_meV_per_atom": -62}, "notes_on_the_results": {"notes": ["The formation energy is relative to antiferromagnetic δ-Mn (lower in r²SCAN than its usual form), ferromagnetic fcc Co (lower in r²SCAN than its usual form), fcc Pt and fcc Al.", "The relaxed crystal is itself among the listed phases, one from OQMD."]}, "run_times": {"relaxation_and_ground_state": ["The learned potential PET-OMat, first guess at the structure, which DFT may not use (4 atoms): 9 s on 4 vCPUs (AMD EPYC).", "r²SCAN single point, 10 runs (spin-polarised): from 6 s (4 atoms, 9×9×9 k-mesh, light settings) to 52 s (16 atoms, 216 k-points, light settings) on 4 vCPUs (AMD EPYC), summing to 3.2 min.", "r²SCAN single point, 3 runs (spin-polarised): from 12 s (8 atoms, 810 k-points) to 36 s (16 atoms, 432 k-points) on 16 vCPUs (AMD EPYC), summing to 65 s.", "r²SCAN relaxation (4 atoms, 9×9×9 k-mesh, spin-polarised, 4 steps): 13 s on 4 vCPUs (AMD EPYC).", "r²SCAN relaxation, 4 runs (spin-polarised): from 11 s (4 atoms, 16×16×16 k-mesh, 4 steps) to 30 s (16 atoms, 200 k-points, 5 steps) on 16 vCPUs (AMD EPYC), summing to 66 s.", "r²SCAN single point with band energies, 2 runs (4 atoms, 16×16×16 k-mesh, spin-polarised): 21 s (bands at 5 k-points) and 25 s (bands at 145 k-points) on 4 vCPUs (AMD EPYC).", "r²SCAN single point with density of states (4 atoms, 14×14×14 k-mesh, spin-polarised): 18 s on 4 vCPUs (AMD EPYC).", "r²SCAN+SOC single point with density of states (4 atoms, 14×14×14 k-mesh): 30 s on 16 vCPUs (AMD EPYC).", "Together these used 61 vCPU-minutes."]}}